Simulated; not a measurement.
{"formula": "CaCu3Sn4O12", "space_group": "Im-3", "property": "orbital make-up of the electronic states", "method": {"name": "r²SCAN, with Löwdin's projections of the states", "program": "our DFT code", "known_error": "In our tests on 61 crystals, our DFT code and VASP agreed within 0.05 eV on a centre and 1 point on a share nine times in ten, but another choice of orbitals often changes a share by 10 to 60% of itself, and typically moves a centre by 0.1 eV, or by 0.3 for an early metal's d and 0.7 for a metal's p."}, "notes": ["Our DFT code projects the states on free atoms' orbitals, made orthogonal by Löwdin's method, and our own script averages over energy, so counts and shares are approximate.", "A shell's centre is the mean energy of the middle 80% of its filled states, over all its element's atoms, and its marks are the means around their 10% and 90% points. Its count includes its share of the bonds, so a formally empty shell has one too.", "What a shell has below the lowest energy that is counted, as in the 2s bands of N, O and F, is left out, so its count can be short.", "Energies are from the valence-band top, and states are counted down to −12 eV, or −17 for Sn 5s. A shell may have gaps between its marks, so its centre is a mean and needn't be a level. Weight in a distant band can pull a mark far out, and the centre too.", "The shares of the highest filled and the lowest empty state are means over any states that are degenerate with them. Those within 0.3 eV can differ, since a flatter band nearby can outweigh that state.", "The rest of the states lies in shells that aren't named, such as most elements' outer s, or in no orbital, as between the atoms. Most metals' empty p shells aren't projected on, so their neighbours' counts and shares take in part of that weight.", "The empty d shell of Ca is projected on for the shares, and not for the counts.", "The d shell of Ca is wide enough to take in part of the neighbours' states, so its weight in the filled states can be too high.", "These states are calculated without spin–orbit coupling, which would split Sn 5p.", "The remaining notes are on the crystal's structure and ground state.", "r²SCAN can choose the wrong magnetic order, or give one to a crystal that really has none."], "caution": "The crystal's structure or ground state is in some doubt; see the notes after the results.", "values": {"filled_shells": {"Cu 3d": {"electrons_per_atom": 9.2, "centre_eV": -2.04, "lower_mark_eV": -4.5, "upper_mark_eV": -0.8}, "Sn 5s": {"electrons_per_atom": 0.6, "centre_eV": -7.39, "lower_mark_eV": -8.4, "upper_mark_eV": -4.4}, "Sn 5p": {"electrons_per_atom": 0.9, "centre_eV": -4.82, "lower_mark_eV": -6.6, "upper_mark_eV": -2.4}, "O 2p": {"electrons_per_atom": 5.1, "centre_eV": -3.19, "lower_mark_eV": -6.1, "upper_mark_eV": -1.1}}, "shares_within_0.3_eV_of_the_valence_band_top_percent": {"O 2p": 61, "Cu 3d": 33, "Sn 5p": 1, "the rest": 4}, "shares_within_0.3_eV_of_the_conduction_band_bottom_percent": {"Cu 3d": 60, "O 2p": 31, "Sn 5p": 2, "Sn 5s": 1, "Ca 3d": 1, "the rest": 6}, "shares_of_the_highest_filled_state_percent": {"O 2p": 63, "Cu 3d": 33, "Ca 3d": 1, "the rest": 4}, "shares_of_the_lowest_empty_state_percent": {"Cu 3d": 60, "O 2p": 28, "Sn 5s": 3, "Sn 5p": 3, "the rest": 7}, "other_spins_edge_below_the_valence_band_top_eV": 0.5, "other_spins_edge_above_the_conduction_band_bottom_eV": 0.03, "top_and_bottom_have_opposite_spins": true}, "structure": {"cell": {"a": 7.664}, "sites": [["Ca", "2a", 0, 0, 0], ["Cu", "6b", 0, 0.5, 0.5], ["Sn", "8c", 0.25, 0.25, 0.25], ["O", "24g", 0, 0.1708, 0.3075]], "relaxed_in": "r²SCAN", "starting_structure": "a calculated one from the Materials Project"}, "ground_state": {"method": "r²SCAN", "program": "our DFT code", "energy_above_hull_meV_per_atom": 34, "magnetic_order": "ferromagnetic"}, "notes_on_the_results": {"notes": ["The remaining notes are on the crystal's structure and ground state.", "Without a U, the gap in r²SCAN of a compound with moments on an open d shell can be several times too narrow."]}, "run_times": {"this_property": ["Our DFT code, r²SCAN single point with density of states, 2 runs (20 atoms, 5×5×5 k-mesh, 10×10×10 k-mesh for the density of states, spin-polarised): 19 to 26 s each on 16 vCPUs (AMD EPYC).", "Of these, the runs added for the analysis of the shells used 5.1 vCPU-minutes.", "Of these, the runs added for the analysis of the band edges used 6.9 vCPU-minutes."]}}